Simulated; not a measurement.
{"formula": "HfTi2Ni3PdAs4", "space_group": "Pm", "property": "Bader charges", "method": {"name": "r²SCAN, with Bader's analysis of the density", "program": "our DFT code", "known_error": "In our tests on over 100 crystals, our DFT code's and VASP's mean charges of an element differed by 0.01 e in the median, and by about 0.3 e at most, in perchlorates, where our DFT code's match a calculation with all the electrons."}, "notes": ["Sites are numbered by element in the order of the structure's list, and are given only where an element's atoms differ by 0.05 e or more.", "A Bader charge is not an oxidation state: in a salt it's usually smaller, and in an alloy it also counts how the atoms share the space.", "Our own script averages the atoms' charges, and gives any maximum of the density on a bond between two like atoms of a non-metal or metalloid to those atoms.", "Electrons between the atoms, as in an electride, count as an atom's unless the density has a maximum there.", "The values leave out spin–orbit coupling."], "structure": {"cell": {"a": 6.325, "b": 3.744, "c": 7.161, "beta": 90.45}, "sites": [["Hf", "1a", 0, 0, 0], ["Ti", "1a", 0.4963, 0, 0.8598], ["Ti", "1b", 0.9304, 0.5, 0.379], ["Ni", "1a", 0.0793, 0, 0.6308], ["Ni", "1a", 0.6097, 0, 0.2467], ["Ni", "1b", 0.8335, 0.5, 0.7448], ["Pd", "1b", 0.3165, 0.5, 0.1266], ["As", "1a", 0.2219, 0, 0.3366], ["As", "1a", 0.7, 0, 0.5624], ["As", "1b", 0.2245, 0.5, 0.7763], ["As", "1b", 0.7072, 0.5, 0.0618]], "relaxed_in": "r²SCAN", "starting_structure": "a calculated one from the Open Quantum Materials Database"}, "values": {"mean_charges_e": {"Hf": 1.67, "Ti": 1.45, "Ni": -0.17, "Pd": -0.6, "As": -0.87}, "charges_of_unlike_sites_e": {"Ni1": -0.21, "Ni2": -0.07, "Ni3": -0.24, "As1": -0.72, "As2": -0.74, "As3": -0.83, "As4": -1.17}, "mean_basin_volumes_Å3": {"Hf": 13.1, "Ti": 10.4, "Ni": 12.6, "Pd": 17.4, "As": 20.1}}, "ground_state": {"method": "r²SCAN", "program": "our DFT code", "energy_above_hull_meV_per_atom": 27, "magnetic_order": "none"}, "run_times": {"this_property": ["Our DFT code, r²SCAN single point with Bader charges (11 atoms, 512 k-points): 60 s on 16 vCPUs (Intel Xeon)."]}}